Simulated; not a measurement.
{"material": "amorphous Si₀.₉Ca₀.₁O₁.₉ on 4H-SiC", "family": "amorphous insulators on GaN and silicon carbide", "design": {"channel": "4H-SiC", "host": "Si", "guest": "Ca", "share": 0.1, "nitrogen": 0}, "what": "one cell of amorphous Si₀.₉Ca₀.₁O₁.₉", "formula": "Ca4O76Si36", "method": "Quenched from the melt with the learned potential PET-MAD, which also gave the vibrations, and relaxed with its cell in r²SCAN (our DFT code). The gap with vibrations is from one snapshot, so its difference from the gap at rest is noisy. A gap is at Γ. It passes over one filled level for every 20 anions, and up to as many empty ones that are spread over fewer than ten atoms. The optical permittivity is from r²SCAN in VASP.", "check_against_measurements": {"summary": "Barriers for holes were compared with 18 photoemission values from three groups, mostly of simple oxides on GaN. A change of insulator within one group's values was 0.63 eV off, against 1.03 eV for predicting no change, but among the metal oxides alone it was hardly better than predicting no change. Barriers for electrons failed the same check (1.6 eV off, no better than no change), and oxynitrides, the interface's own dipole and the other properties are unchecked.", "properties": {"barrier for holes": {"bar": "missed, with an error in a change of 0.63 eV, where 0.5 was allowed and predicting no change gives 1.03", "least_change_taken_as_resolved": "0.65 eV"}}, "failed": {"barrier for electrons": "an error in a change of 1.63 eV, against a bar of 0.50 and 1.60 for predicting no change"}}, "known_limit": "Against 12 measured cases on GaN and SiC, ten of this method's conduction edges were within about 0.8 eV, as often high as low. MgO's was about 3 eV too low, and that of an oxide of Al and Ti 1.5 eV too high. So a change in the barrier for electrons between insulators was no better than predicting none.", "caveats": ["By our own rule, a cell is partly crystallised if its cations' strongest Bragg peak is over half a perfect crystal's. Glassy ones have 0.15 to 0.4 of it, and some lie between.", "The hybrid's gaps of these glasses can miss those of real films by about 2 eV either way. Silica's is 9.9 eV against a measured 8.9 (Afanas'ev and Stesmans, 2000), and MgO's barriers on GaN are 2.3 eV for holes and 0.1 for electrons, against a measured 1.2 and 2.8 (Supardan and colleagues, 2019)."], "quench_ps": 13.8, "partly_crystallised": false, "density_g_cm3": 2.356, "optical_permittivity_zz": 2.239, "gap_ev": {"r2scan": 4.823, "hse06": 5.875, "dielectric_dependent_pbe0": 8.575, "dielectric_dependent_pbe0_with_vibrations": 8.485}, "cations": {"Ca": {"anions_around": 6.25, "median_bond_angstrom": 2.464}, "Si": {"anions_around": 4.0, "median_bond_angstrom": 1.619}}, "largest_force_left_ev_angstrom": 0.042, "structure_from_learned_potential": {"lattice_angstrom": [[11.955, 0.0, 0.0], [0.0, 11.955, 0.0], [0.0, 0.0, 11.955]], "sites_fractional": [["O", 0.7558, 0.1363, 0.0389], ["O", 0.2524, 0.9445, 0.9034], ["O", 0.55, 0.9416, 0.3128], ["O", 0.2896, 0.6569, 0.4094], ["O", 0.444, 0.6708, 0.5603], ["O", 0.4438, 0.3154, 0.6478], ["O", 0.0998, 0.765, 0.7654], ["Si", 0.9983, 0.5262, 0.3106], ["O", 0.9993, 0.5586, 0.4435], ["O", 0.6611, 0.8185, 0.4537], ["O", 0.6608, 0.5537, 0.8886], ["O", 0.56, 0.4092, 0.4903], ["O", 0.4802, 0.5877, 0.7606], ["O", 0.4536, 0.8647, 0.1308], ["Si", 0.1983, 0.57, 0.1619], ["O", 0.1517, 0.5873, 0.0355], ["Si", 0.3194, 0.6166, 0.5354], ["Si", 0.2163, 0.6986, 0.7528], ["O", 0.9074, 0.7469, 0.1285], ["O", 0.3207, 0.7694, 0.7998], ["O", 0.1584, 0.0739, 0.0317], ["Si", 0.3671, 0.1422, 0.3126], ["Si", 0.2596, 0.9409, 0.4251], ["Si", 0.8205, 0.6605, 0.1821], ["Si", 0.5986, 0.938, 0.4385], ["O", 0.8456, 0.3278, 0.9535], ["Si", 0.4539, 0.8603, 0.267], ["O", 0.2797, 0.079, 0.4061], ["O", 0.5843, 0.7272, 0.0106], ["Si", 0.1399, 0.0216, 0.9061], ["Si", 0.0911, 0.2087, 0.7223], ["Si", 0.9778, 0.7035, 0.7706], ["O", 0.8244, 0.6836, 0.4739], ["O", 0.8876, 0.7932, 0.8139], ["O", 0.5521, 0.5183, 0.079], ["O", 0.2925, 0.2664, 0.2915], ["Ca", 0.2534, 0.9384, 0.1331], ["O", 0.1826, 0.2935, 0.6818], ["O", 0.8813, 0.5637, 0.2543], ["O", 0.4439, 0.3421, 0.1436], ["Si", 0.6829, 0.1066, 0.5888], ["O", 0.8136, 0.1136, 0.6202], ["Si", 0.5073, 0.943, 0.6589], ["O", 0.9825, 0.2653, 0.7858], ["O", 0.0601, 0.4225, 0.9168], ["Ca", 0.3731, 0.3266, 0.468], ["O", 0.468, 0.1886, 0.3834], ["O", 0.071, 0.1998, 0.2047], ["O", 0.6105, 0.0307, 0.6784], ["Si", 0.5429, 0.8554, 0.0262], ["Si", 0.0996, 0.5507, 0.9161], ["Si", 0.9741, 0.3164, 0.9103], ["Ca", 0.0919, 0.1363, 0.4188], ["O", 0.7361, 0.7241, 0.268], ["O", 0.242, 0.2672, 0.072], ["O", 0.0209, 0.7759, 0.4862], ["O", 0.3991, 0.9746, 0.7346], ["Si", 0.6125, 0.5395, 0.7641], ["O", 0.1264, 0.9422, 0.377], ["O", 0.0363, 0.1419, 0.6129], ["Si", 0.9608, 0.2713, 0.26], ["Si", 0.5689, 0.3424, 0.6135], ["O", 0.0802, 0.8853, 0.1408], ["O", 0.3161, 0.4847, 0.5495], ["O", 0.4411, 0.5199, 0.3379], ["O", 0.9523, 0.9876, 0.4926], ["Si", 0.7144, 0.7066, 0.4009], ["Si", 0.9314, 0.0532, 0.6089], ["O", 0.4636, 0.8884, 0.9223], ["O", 0.2008, 0.577, 0.8237], ["O", 0.7534, 0.6024, 0.0805], ["O", 0.5369, 0.8162, 0.7016], ["O", 0.4931, 0.9392, 0.5245], ["Si", 0.5676, 0.3991, 0.1446], ["O", 0.2685, 0.8907, 0.5429], ["Si", 0.9501, 0.664, 0.5149], ["O", 0.0143, 0.3952, 0.2862], ["Si", 0.0068, 0.8889, 0.4146], ["O", 0.3055, 0.6491, 0.1925], ["O", 0.0991, 0.5932, 0.2494], ["Si", 0.7691, 0.0021, 0.0271], ["O", 0.6484, 0.9385, 0.0423], ["O", 0.0277, 0.9477, 0.9069], ["O", 0.6772, 0.0428, 0.4687], ["O", 0.1407, 0.1133, 0.8086], ["O", 0.6159, 0.4203, 0.2709], ["Si", 0.9534, 0.8699, 0.1685], ["O", 0.3606, 0.0775, 0.1977], ["O", 0.6612, 0.3266, 0.0794], ["Si", 0.3597, 0.8946, 0.8365], ["O", 0.9522, 0.6452, 0.6505], ["Si", 0.1271, 0.1965, 0.0811], ["O", 0.4763, 0.7306, 0.3007], ["O", 0.9358, 0.2087, 0.3719], ["O", 0.6438, 0.2341, 0.5903], ["O", 0.2488, 0.4476, 0.1813], ["O", 0.8626, 0.9589, 0.114], ["Si", 0.6366, 0.6023, 0.0139], ["Si", 0.5227, 0.687, 0.6674], ["Si", 0.3776, 0.6383, 0.3087], ["Si", 0.3116, 0.3292, 0.1715], ["O", 0.6385, 0.5957, 0.4126], ["Ca", 0.3076, 0.4181, 0.7231], ["O", 0.9413, 0.971, 0.7131], ["O", 0.6294, 0.417, 0.7117], ["O", 0.8618, 0.2835, 0.1684], ["O", 0.9892, 0.6149, 0.8726], ["O", 0.9303, 0.8745, 0.3055], ["O", 0.8096, 0.9786, 0.8988], ["Si", 0.9147, 0.9244, 0.8357], ["Si", 0.5692, 0.487, 0.3791], ["O", 0.0291, 0.2308, 0.9972], ["O", 0.3281, 0.8853, 0.314], ["Si", 0.7818, 0.2676, 0.0608], ["O", 0.2311, 0.6641, 0.6257], ["O", 0.6504, 0.6338, 0.6709]]}, "structure_after_r2scan": {"lattice_angstrom": [[11.857, -0.247, 0.166], [-0.247, 12.078, -0.054], [0.166, -0.054, 11.757]], "sites_fractional": [["O", 0.7512, 0.1297, 0.0444], ["O", 0.2547, 0.9449, 0.9074], ["O", 0.5568, 0.9424, 0.3093], ["O", 0.2889, 0.645, 0.41], ["O", 0.444, 0.6759, 0.5598], ["O", 0.4544, 0.3173, 0.6627], ["O", 0.0982, 0.762, 0.7669], ["Si", 0.9903, 0.5285, 0.3117], ["O", 0.986, 0.558, 0.4474], ["O", 0.6619, 0.8217, 0.4531], ["O", 0.6689, 0.5636, 0.878], ["O", 0.5573, 0.4065, 0.4855], ["O", 0.4855, 0.5881, 0.7566], ["O", 0.4489, 0.8619, 0.1332], ["Si", 0.198, 0.5674, 0.1664], ["O", 0.1497, 0.5809, 0.0398], ["Si", 0.3218, 0.6101, 0.537], ["Si", 0.2137, 0.6982, 0.7511], ["O", 0.9081, 0.7489, 0.1198], ["O", 0.32, 0.7699, 0.7981], ["O", 0.16, 0.0778, 0.0319], ["Si", 0.3639, 0.1493, 0.3178], ["Si", 0.2568, 0.9452, 0.4328], ["Si", 0.8197, 0.6617, 0.1781], ["Si", 0.6051, 0.9401, 0.436], ["O", 0.8455, 0.3149, 0.9463], ["Si", 0.454, 0.8611, 0.2714], ["O", 0.2754, 0.0833, 0.4149], ["O", 0.5774, 0.7209, 0.011], ["Si", 0.1453, 0.0227, 0.905], ["Si", 0.1078, 0.2029, 0.7146], ["Si", 0.9736, 0.7003, 0.7776], ["O", 0.8191, 0.688, 0.476], ["O", 0.8867, 0.7905, 0.8222], ["O", 0.5507, 0.5086, 0.0651], ["O", 0.2822, 0.2656, 0.3006], ["Ca", 0.2579, 0.9443, 0.1333], ["O", 0.2058, 0.2848, 0.6688], ["O", 0.8789, 0.5678, 0.25], ["O", 0.4389, 0.3412, 0.1477], ["Si", 0.6914, 0.1139, 0.5853], ["O", 0.8224, 0.1208, 0.6191], ["Si", 0.5131, 0.9464, 0.6596], ["O", 0.9991, 0.2611, 0.7781], ["O", 0.0579, 0.4205, 0.916], ["Ca", 0.3487, 0.2998, 0.5062], ["O", 0.463, 0.1987, 0.3906], ["O", 0.0601, 0.2024, 0.2045], ["O", 0.6166, 0.0374, 0.6777], ["Si", 0.5404, 0.8479, 0.0272], ["Si", 0.0954, 0.5493, 0.919], ["Si", 0.9768, 0.3093, 0.9047], ["Ca", 0.0855, 0.1332, 0.3982], ["O", 0.7357, 0.7247, 0.266], ["O", 0.2379, 0.2725, 0.0757], ["O", 0.0183, 0.7759, 0.4902], ["O", 0.4047, 0.9767, 0.7384], ["Si", 0.6208, 0.5481, 0.7524], ["O", 0.1272, 0.9401, 0.3761], ["O", 0.0484, 0.1349, 0.6067], ["Si", 0.9497, 0.2741, 0.2624], ["Si", 0.5764, 0.3453, 0.6084], ["O", 0.0813, 0.8926, 0.1366], ["O", 0.3247, 0.4809, 0.5587], ["O", 0.4424, 0.5204, 0.3293], ["O", 0.9481, 0.986, 0.4875], ["Si", 0.7112, 0.7084, 0.4014], ["Si", 0.9343, 0.0526, 0.6065], ["O", 0.4644, 0.8828, 0.9232], ["O", 0.1987, 0.5792, 0.8246], ["O", 0.7503, 0.603, 0.077], ["O", 0.5407, 0.8213, 0.7013], ["O", 0.4966, 0.9417, 0.5238], ["Si", 0.5663, 0.3964, 0.1393], ["O", 0.2607, 0.8965, 0.5522], ["Si", 0.9421, 0.6645, 0.5192], ["O", 0.0032, 0.3991, 0.2849], ["Si", 0.0054, 0.8849, 0.4153], ["O", 0.3096, 0.6471, 0.1893], ["O", 0.0986, 0.5958, 0.2559], ["Si", 0.7693, 0.9985, 0.0315], ["O", 0.6491, 0.929, 0.0467], ["O", 0.0298, 0.9496, 0.9021], ["O", 0.6859, 0.0464, 0.4644], ["O", 0.1534, 0.1123, 0.8046], ["O", 0.6183, 0.425, 0.2634], ["Si", 0.9532, 0.8708, 0.1658], ["O", 0.359, 0.0866, 0.2], ["O", 0.6563, 0.3197, 0.0731], ["Si", 0.3613, 0.8937, 0.8384], ["O", 0.9422, 0.6434, 0.6562], ["Si", 0.1227, 0.1973, 0.0799], ["O", 0.4756, 0.7344, 0.3052], ["O", 0.9265, 0.2109, 0.3764], ["O", 0.6516, 0.2389, 0.5848], ["O", 0.244, 0.4474, 0.1916], ["O", 0.8628, 0.959, 0.1178], ["Si", 0.6359, 0.6017, 0.0075], ["Si", 0.5259, 0.6928, 0.6648], ["Si", 0.3798, 0.6351, 0.3065], ["Si", 0.3055, 0.3314, 0.1806], ["O", 0.633, 0.5968, 0.4138], ["Ca", 0.3214, 0.4246, 0.7376], ["O", 0.9356, 0.967, 0.7083], ["O", 0.644, 0.4294, 0.697], ["O", 0.8536, 0.2839, 0.1685], ["O", 0.9853, 0.6115, 0.8793], ["O", 0.93, 0.8669, 0.3054], ["O", 0.8114, 0.9779, 0.9005], ["Si", 0.9149, 0.9224, 0.8351], ["Si", 0.5656, 0.4857, 0.3753], ["O", 0.0287, 0.2259, 0.9921], ["O", 0.3305, 0.8917, 0.3214], ["Si", 0.7766, 0.2614, 0.059], ["O", 0.2282, 0.6594, 0.6232], ["O", 0.6552, 0.6473, 0.6619]]}, "run_times": ["r²SCAN and HSE06 on the channel's crystal in our DFT code (8 atoms): 8 s on 16 vCPUs (Intel Xeon).", "melt, quench and vibrations of the glass with PET-MAD, 6 runs (116 atoms): 1,632 to 4,626 s each on 4 vCPUs (AMD EPYC, Intel Xeon).", "r²SCAN relaxation of the glass in our DFT code, 6 runs (116 atoms): 121 to 606 s each on 16 vCPUs (AMD EPYC, Intel Xeon).", "levels of the glass in our DFT code, once with HSE06 and twice with dielectric-dependent PBE0, 6 runs (116 atoms): 192 to 542 s each on 16 vCPUs (AMD EPYC, Intel Xeon).", "melt and quench of the insulator on the channel with PET-MAD, 10 runs (290 atoms): 1,148 to 2,183 s each on 16 vCPUs (AMD EPYC, Intel Xeon).", "r²SCAN relaxation of the stack in our DFT code, 10 runs (386 atoms): 177 to 336 s each on 16 vCPUs (AMD EPYC, Intel Xeon)."]}